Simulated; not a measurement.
{"formula": "K4Tb3YS8", "space_group": "R-3m", "property": "relaxed structure and formation energy", "method": {"name": "r²SCAN+rVV10", "program": "our DFT code"}, "notes": ["A learned potential took the relaxation's first steps, and DFT finished it. No distortion of lower symmetry was looked for, except any that an order of spins or orbitals brings, so the crystal may be unstable against one.", "The hull is built from a list of measured and predicted phases of these elements, in the same method. Most of those were relaxed by a learned potential and then loosely by DFT, which in a few left the potential's cell as it was.", "A label such as K1 counts that element's sites, in the structure's order.", "The formation energy is relative to bcc K, hcp Tb (taken without spin, though weak 5d moments would lower that metal by about 20 meV per atom in r²SCAN with 4f frozen), hcp Y (ferromagnetic in r²SCAN+rVV10, unlike the real metal; the moments lower that metal by about 40 meV per Y atom) and orthorhombic S₈.", "Our list of phases has no other structure of this formula, so none was compared.", "Tb is calculated as trivalent, with its 4f electrons held in the core, so their moment and levels are left out. Its PAW file is pslibrary's, regenerated with an added f projector that was set by agreement with VASP.", "Holding 4f in the core leaves false steps in formation energy from one lanthanide to the next. The energy above the hull mostly cancels these steps. A frozen 4f shell overstates the lanthanides' contraction. In our r²SCAN tests against measured cells, insulators' volumes were typically 2% too large with Pr or Nd and 1 to 2% too small with Dy to Tm, against 0.5% too large with Y, La or Lu.", "The gap in r²SCAN+rVV10 is usually too narrow, but the 4f levels that are left out, above all Pr's and Tb's, can really lie inside a wide gap, and make the real one narrower still."], "caution": "Some of these results are doubtful; see the notes after them.", "values": {"formation_energy_eV_per_atom": -2.203, "energy_above_hull_meV_per_atom": 0, "band_gap_eV": 2.62, "density_g_per_cm3": 3.96, "volume_Å3_per_atom": 25.62, "magnetic_order_without_4f_moments": "none", "dimensions_of_bonding": 3, "is_polar": false, "nearest_neighbours_Å": {"Y–S": 2.76, "Tb–S": 2.77, "K–S": 3.16}, "neighbours": {"K1": "6 S at 3.17 Å [KS₆ octahedron, angles 79 to 101°]", "K2": "6 S (4 at 3.16 and 2 at 3.17 Å) [KS₆ octahedron, angles 79 to 101°]", "Tb": "6 S at 2.77 Å [TbS₆ octahedron, angles 86 to 94°]", "Y": "6 S at 2.76 Å [YS₆ octahedron, angles 86 to 94°]", "S1": "3 Tb at 2.77 Å and 3 K at 3.17 Å", "S2": "1 Y at 2.76 Å, 2 Tb at 2.77 Å and 3 K (2 at 3.16 and 1 at 3.17 Å)"}, "lowest_mixture_of_other_formulas": [{"formula": "KTbS2", "space_group": "R-3m", "share_of_atoms": 0.75, "formation_energy_eV_per_atom": -2.202, "structure_is_from": "the Materials Project"}, {"formula": "KYS2", "space_group": "R-3m", "share_of_atoms": 0.25, "formation_energy_eV_per_atom": -2.206, "structure_is_from": "the Materials Project"}], "energy_above_that_mixture_meV_per_atom": 0}, "structure": {"cell": {"a": 8.069, "c": 21.805}, "sites": [["K", "3a", 0, 0, 0], ["K", "9e", 0.5, 0, 0], ["Tb", "9d", 0.5, 0, 0.5], ["Y", "3b", 0, 0, 0.5], ["S", "6c", 0, 0, 0.235], ["S", "18h", 0.1663, 0.8337, 0.5683]], "relaxed_in": "r²SCAN+rVV10", "before_relaxation": {"source": "a calculated one from the Alexandria database", "space_group": "R-3m", "cell": {"a": 8.136, "c": 22.121}, "sites": [["K", "3a", 0, 0, 0], ["K", "9e", 0.5, 0, 0], ["Tb", "9d", 0.5, 0, 0.5], ["Y", "3b", 0, 0, 0.5], ["S", "6c", 0, 0, 0.2342], ["S", "18h", 0.1664, 0.8336, 0.5674]]}}, "notes_on_the_results": {"notes": ["Through its 6 S, Tb shares edges with 4 Tb and 2 Y. Through its 6 S, Y shares edges with 6 Tb. That count leaves out K.", "No moments survive from a start with parallel spins.", "Whether the band gap is direct is left open, since the calculated cell is nearly 4 copies of a smaller one, whose bands it folds together."], "on_the_method": {"known_error": "On compounds with a large volume per atom in our tests, it missed measured formation enthalpies by 0.06 eV per atom and volumes by 1.7% on average. Its competing phases and elements may have used any of our builds. Put on one zero, their energies agreed within 0.13 meV per atom in nine of ten, but about one magnetic run in fifty ended in another state."}}, "run_times": {"relaxation_and_ground_state": ["The learned potential PET-OMat, first guess at the structure, which DFT may not use (16 atoms): 8 s on 4 vCPUs (Intel Xeon).", "Our DFT code, r²SCAN+rVV10 single point, 2 runs (16 atoms): 26 s (3×3×3 k-mesh, spin-polarised) and 31 s (100 k-points) on 4 vCPUs (Intel Xeon).", "Our DFT code, r²SCAN+rVV10 relaxation (16 atoms, 3×3×3 k-mesh, 5 steps): 10 s on 16 vCPUs (Intel Xeon).", "Our DFT code, r²SCAN+rVV10 single point with band energies (16 atoms, 3×3×3 k-mesh, bands at 35 k-points): 5 s on 16 vCPUs (AMD EPYC).", "Our DFT code, r²SCAN+rVV10 single point with band energies (16 atoms, 3×3×3 k-mesh, bands at 3 k-points): 15 s on 4 vCPUs (Intel Xeon).", "Together these used 9.3 vCPU-minutes."]}}